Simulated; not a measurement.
{"formula": "KAlCr2O8", "space_group": "P-3m1", "property": "electric field gradients and quadrupole couplings", "method": {"name": "r²SCAN", "program": "dft", "known_error": "In our tests on 74 crystals, 83 quadrupole couplings of various elements lay typically 10% from the measured ones, and within 25% four times in five, though small ones can be far off."}, "notes": ["The gradients are for atoms at rest. Vzz is the tensor's principal value of largest size. A coupling is the size of eQVzz/h, for the isotope's tabulated quadrupole moment Q (Stone, IAEA, INDC(NDS)-0833, 2021). A site's number counts its element's sites in the structure's order.", "The remaining notes are on the crystal's structure and ground state.", "In a chromate or an alkali metal's vanadate, the gap in r²SCAN can be too wide, as four were by 15 to 23% in our tests."], "structure": {"cell": {"a": 5.314, "c": 7.139}, "sites": [["K", "1a", 0, 0, 0], ["Al", "1b", 0, 0, 0.5], ["Cr", "2d", "1/3", "2/3", 0.2688], ["O", "2d", "1/3", "2/3", 0.0453], ["O", "6i", 0.1635, 0.8365, 0.3424]], "relaxed_in": "r²SCAN", "starting_structure": "a guess, made by putting other elements into a known structure and scaling its cell"}, "values": {"sites": {"K": {"Vzz_1e21_V_per_m2": -1.82, "asymmetry": 0.0, "isotope": "39K", "quadrupole_coupling_size_MHz": 2.65, "highest_NQR_line_MHz": 1.32}, "Al": {"Vzz_1e21_V_per_m2": -0.128, "asymmetry": 0.0, "Vzz_axis": "along c", "isotope": "27Al", "quadrupole_coupling_size_MHz": 0.453, "highest_NQR_line_MHz": 0.136}, "Cr": {"Vzz_1e21_V_per_m2": -0.037, "asymmetry": 0.0, "isotope": "53Cr", "quadrupole_coupling_size_MHz": 0.133, "highest_NQR_line_MHz": 0.066}, "O1": {"Vzz_1e21_V_per_m2": 3.04, "asymmetry": 0.0, "isotope": "17O", "quadrupole_coupling_size_MHz": 1.88, "highest_NQR_line_MHz": 0.565}, "O2": {"Vzz_1e21_V_per_m2": 5.0, "asymmetry": 0.5, "isotope": "17O", "quadrupole_coupling_size_MHz": 3.1, "highest_NQR_line_MHz": 0.889}}}, "ground_state": {"method": "r²SCAN", "program": "dft", "energy_above_hull_meV_per_atom": 0, "magnetic_order": "none"}, "notes_on_the_results": {"notes": ["By Löwdin's projections, Al's p orbital along the axis of Vzz holds 0.44 electrons, and the two across it 0.41 each on average. These counts move charge from anions to cations, so they compare only between sites with like neighbours, and to about 0.03 electron. In our tests an imbalance of under 0.2 electron followed the gradient poorly."]}, "run_times": {"this_property": ["r²SCAN single point with electric field gradients (12 atoms, 288 k-points): 23 s on 4 vCPUs (Intel Xeon).", "r²SCAN single point (12 atoms, 288 k-points): 25 s on 4 vCPUs (Intel Xeon).", "Together these used 3.2 vCPU-minutes."]}}